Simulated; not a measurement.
{"fragment": "SiH3SiH2", "formula": "Si2H5", "covered_by": "O*, 12 in the cell, or 8.9 a nm²", "face": "Ru(10-15)", "about": "Part of a network of reactions for the thermal atomic layer deposition of Ru on itself. The slab was cut from the crystal at rev-vdW-DF2's lattice (a = 2.711, c = 4.276 Å), and is 7.2 Å thick, with its lowest 50% of atoms held. It has narrow (0001) terraces, between steps of both close-packed sorts. In rev-vdW-DF2's tests of this slab with Cl, CO and an adatom, a finer k-mesh than the energies' moved an energy of adsorption by up to 0.01 eV (0.6%), a wider cell (where the site was the same) by 0.01 eV (0.6%), and more held layers by 0.13 eV (7.0%), where the percentages are of those energies' mean size.", "method": "Plane-wave PAW DFT in our DFT code. rev-vdW-DF2 made the structures and vibrations, from starts that learned potentials proposed, and r²SCAN+rVV10, optB88-vdW and RPBE are single points on those structures. optB88-vdW is close kin to rev-vdW-DF2, so their agreement shows little. RPBE has no dispersion, so it binds large fragments too weakly, to the slab and to each other. A star marks what is adsorbed. Energies are electronic, with no zero-point energy unless they say so. PET-MAD ran with D3 dispersion. The slab is Ru80, with its lowest 40 atoms held, in a cell of 1.35 nm² by 22.5 Å, with a dipole correction. Its k-mesh is 2×2 shifted for structures and 3×3 for energies, which are extrapolated from a Gaussian smearing of 0.2 eV. Each energy had a search for lower electronic states. rev-vdW-DF2's also tested for a magnet, and the other methods have spin only where it found one. In a bond or a structure the slab's atoms are marked (s) and the layer's (l), and z is from the slab's highest atom under the layer alone. Atoms count as bonded within 1.22 times the sum of their covalent radii plus 0.1 Å, and hollows of different stacking aren't told apart. Wavenumbers are with the slab held still, so by the reduced mass the stretch of a bond to one of its atoms is too low, by up to about half where that atom is much the lighter. The layer is held still too, so the stretch of a heavy atom's bond to one of its light atoms can be several times too low. The layer's copies are spectators, and whatever the equation names is added to them. Every structure has that same count, which stay whole on the slab but are arranged anew, and its energy is taken against the layer alone, as its own search arranged it, which needn't be the lowest way. What is added can squeeze the spectators into the rest of a small cell, which can cost more than on a wide face at this coverage. Only a metal atom that is added, bare or in a complex, may bond to spectators, and not if one of its ligands is their like. Any other bond to one counts as another species, and so as another step. Whether such a layer would form, or last at a process's temperature, isn't tested here.", "the_layer_alone_in_rev-vdW-DF2": {"copies_by_their_bonds": {"O to 3 Ru": 8, "O to 2 Ru": 4}}, "known_errors": ["Against 9 binding energies of H, O and small molecules on Ru, Rh and Ir, derived from measurements, the mean absolute error was 0.33 eV (29% of the mean size) in rev-vdW-DF2, 0.49 (43%) in r²SCAN+rVV10, 0.33 (29%) in optB88-vdW and 0.29 (25%) in RPBE. In rev-vdW-DF2, all of them were too strong. RPBE's error is mostly that of NH₃ and two alkanes, which it binds too weakly or not at all. In rev-vdW-DF2, 7 differences between them of over 0.2 eV (0.61 on average) were 25% off, and 100% had the right sign. So rev-vdW-DF2 missed our pass mark (0.2 eV and 25%, with differences under 50% off and 85% right in sign). Trends between faces are barely tested. No measured case had a halogen, a precursor or a large ligand, or was on Mo or a compound.", "That check is of clean faces. Among spectators only two values were checked, water's binding among O on Ru and CO's barrier to burning among O on Rh (with 0.44 of a layer, against the measured 0.5), and the mean absolute error was 0.18 eV (20% of the mean size) in rev-vdW-DF2, 0.33 (37%) in r²SCAN+rVV10, 0.18 (21%) in optB88-vdW and 0.27 (30%) in RPBE. These are too few for a pass.", "A lower arrangement may exist. A fragment that is no step's reactant has seldom had such a start.", "Of 161 random states and tops on covered faces, a search twice as long from another seed found one lower by over 0.1 eV for 29 (18%), by 1.12 eV at most, and only a higher one for 25. It found one for 1 of the 2 that had none.", "In 14 random cases with no spin in the narrower cells, VASP's r²SCAN+rVV10 gave the saddles' heights over their two ends within 0.008 eV of this program's on average (1.0% of their mean size), and 0.04 eV at worst."], "search": "The learned potential PET-MAD relaxed 64 starts, and then 32 changes to the lowest. One more had DFT's state on the clean face, held while the spectators settled. Some were set aside, as it bonded to a spectator (22 starts); it broke up (7 starts). Another learned potential relaxed the lowest again. DFT relaxed 6 of the proposed structures.", "reaction": "2 SiH4(g) → SiH3SiH2* + 1.5 H2(g)", "its_energy_eV": {"covered": {"rev-vdW-DF2": -2.09, "r²SCAN+rVV10": -2.42, "optB88-vdW": -1.81, "RPBE": -0.59, "range": "1.83 eV, 106% of their mean size (0.61 eV without RPBE)", "signs": "agree"}, "clean": {"rev-vdW-DF2": -4.1, "r²SCAN+rVV10": -4.65, "optB88-vdW": -3.73, "RPBE": -2.91}}, "rise_from_the_clean_face_eV": {"rev-vdW-DF2": 2.01, "r²SCAN+rVV10": 2.23, "optB88-vdW": 1.92, "RPBE": 2.32, "range": "0.40 eV, 19% of their mean size (0.31 eV without RPBE)", "signs": "agree"}, "in_rev-vdW-DF2": {"bonded": "Si to 3 Ru (×2); H to 1 Ru (×3)", "bonded_on_the_clean_face": "Si to 3 Ru (×2); H to 1 Ru (×3)", "bonds_to_the_slab_Å": {"Si1–Ru(s)": [2.34, 2.38, 2.44], "H2–Ru(s)": [1.75], "Si4–Ru(s)": [2.37, 2.39, 2.5], "H5–Ru(s)": [1.75], "H6–Ru(s)": [1.7]}, "own_bonds_Å": {"Si1–H2": 1.74, "Si1–H3": 1.49, "Si1–Si4": 2.78, "Si4–H5": 1.71, "Si4–H6": 1.76, "Si4–H7": 1.49}, "bader_charge_e": 0.74, "bader_charges_e": {"Si1": 1.45, "H2": -0.42, "H3": -0.56, "Si4": 1.64, "H5": -0.45, "H6": -0.34, "H7": -0.57}, "work_function_eV": {"the_layer_alone": 6.38, "with_it": 5.79}, "wavenumbers_cm-1": "159 184 209 279 330 362 465 483 510 521 549 577 597 907 1036 1142 1511 1525 1673 2165 2172", "to_the_nearest_spectators_Å": ["H5–O(l) 2.70", "H2–O(l) 2.76", "H6–O(l) 2.83"], "structure_Å": "Si1 0.00 0.00 1.02; H2 -1.63 -0.38 1.48; H3 0.51 0.22 2.40; Si4 0.31 -2.76 0.99; H5 -1.31 -2.98 1.47; H6 1.11 -4.28 0.59; H7 0.82 -2.76 2.39; Ru(s) -0.10 1.29 -0.92; Ru(s) 0.26 -1.36 -0.92; Ru(s) -2.10 -0.27 -0.20; Ru(s) 0.52 -4.08 -1.00; Ru(s) -1.88 -3.02 -0.19; O(l) -3.02 -4.71 0.29; O(l) -3.74 0.82 0.18; O(l) 3.76 -4.99 1.30"}, "doubts": ["Some of these results are doubtful; see the notes after them."], "notes_on_the_results": {"doubts": ["In rev-vdW-DF2 1 of 6 starts of SiH3SiH2* didn't stay as they were. The lowest of those became SiH3* + SiH2*, 0.31 eV above the given state, which may be short-lived.", "In rev-vdW-DF2 1 of 2 starts of SiH3SiH2* on the clean face didn't stay as they were. The lowest of those became SiH2SiH* + 2 H*, 0.71 eV below the given state, which may be short-lived."]}, "run_times": ["a search for a fragment's layers with the learned potential PET-MAD (112 atoms): 3,385 s on 16 vCPUs (AMD EPYC).", "anneals by molecular dynamics, and relaxations with a learned potential, and not DFT (92 atoms): 122 s on one shared H100.", "relaxations with a learned potential, and not DFT, 2 runs (92 to 99 atoms): 2 s each on one shared H100.", "rev-vdW-DF2 relaxation of a slab in our DFT code, 11 runs (92 to 99 atoms): 61 to 504 s each on 16 vCPUs (AMD EPYC, Intel Xeon).", "rev-vdW-DF2 single point on a slab in our DFT code, with a search for lower electronic states, 3 runs (92 to 99 atoms): 49 to 629 s each on 16 vCPUs (AMD EPYC, Intel Xeon).", "a search for a fragment's poses with the learned potential PET-MAD (87 atoms): 263 s on 16 vCPUs (AMD EPYC).", "a search for a fragment's poses among spectators with the learned potential PET-MAD (99 atoms): 638 s on 16 vCPUs (Intel Xeon).", "a search for spectators' places around a held fragment with the learned potential PET-MAD (99 atoms): 107 s on 16 vCPUs (AMD EPYC).", "r²SCAN+rVV10 single point on a slab in our DFT code, with a search for lower electronic states, 2 runs (92 to 99 atoms): 301 to 425 s each on 16 vCPUs (AMD EPYC, Intel Xeon).", "optB88-vdW single point on a slab in our DFT code, with a search for lower electronic states, 2 runs (92 to 99 atoms): 114 to 133 s each on 16 vCPUs (AMD EPYC, Intel Xeon).", "RPBE single point on a slab in our DFT code, with a search for lower electronic states, 2 runs (92 to 99 atoms): 83 to 186 s each on 16 vCPUs (AMD EPYC, Intel Xeon).", "rev-vdW-DF2 force constants of an adsorbate by finite differences in our DFT code, 2 runs (99 atoms): 284 to 673 s each on 16 vCPUs (AMD EPYC, Intel Xeon)."]}